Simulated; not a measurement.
{"material": "amorphous Ti₄₂Ta₄₀Si₁₁Ba₇ oxide", "nominal_atomic_percent": {"Ba": 2.24, "O": 68.05, "Si": 3.51, "Ta": 12.78, "Ti": 13.42}, "how_its_cells_were_made": "The learned potential PET-MAD-S 1.6 cooled 6 melts of about 100 atoms (starting temperature 3900 to 4500 K) at 85 to 98 K/ps, with its pressure corrected to DFT's, to 45% of their starting temperature, and then to 300 K in a few ps. VASP, in r²SCAN+rVV10 without spin, then relaxed each glass's atoms and volume at 0 K. Springs kept the hot anions from pairing. So fast a quench leaves more disorder than a real glass has, and the composition may really crystallise or unmix.", "cells": 6, "density": {"method": "The volume that VASP's r²SCAN+rVV10 gave after the learned potential's quench.", "known_error": "It was 4% from the measured density (root mean square) in 45 oxide glasses and dense films.", "g_per_cm3": 5.59}, "thermal_conductivity": {"method": "Calculated by the harmonic theory of Allen and Feldman, in r²SCAN+rVV10 without spin, by our plane-wave PAW DFT code. That relaxed each cell's atoms again at its volume, to 0.003 eV/Å, and found its force constants by perturbation theory, at 500 eV and Γ. They were interpolated to 4×4×4 wavevectors, with the long-ranged forces of the Born charges. A mode's diffusivity sums its couplings to the others by the heat flux, and we gave that sum's delta function a Gaussian's standard deviation of 1.1 to 1.2 meV, which is four spacings of the lower half of the modes. The modes have Bose–Einstein statistics, and the structure is frozen at every temperature. Anharmonicity, the long free paths of sound waves, any electrons' heat and a film's interfaces are left out.", "known_error": "It usually reads low, and it failed its check on films. For about 55 bulk oxide glasses at room temperature, it gave a median 0.8 of the measured value, and 0.65 to 1.1 for eight in ten. About a quarter of those were measured as diffusivities, which we multiplied by our own heat capacities. For 19 oxide and nitride films the median was 0.8 too, but that range was 0.5 to 1.6, and it predicted the changes between one laboratory's films no better than assuming none. In–Zn and In–Ga–Zn oxides read 0.45 to 0.75, and no oxide of Hf or Zr could be checked. Other temperatures are nearly unchecked, and the cold values can be much lower still, as Si₃N₄'s was at 100 K.", "numerical_tests": "In tests on three to fourteen oxide cells each, other k-points, a higher cutoff or HSE06 moved the value at 300 K by under 2%. Twice the atoms moved Al₂O₃'s by 2%, and SiO₂'s by −1 ± 8%. VASP's force constants, with our own sum, agreed within 3% in two cells.", "cautions": ["Some of these results are doubtful; see the notes after them."], "at_300_k_w_per_m_k": 0.75, "its_standard_error_over_the_cells": 0.02, "by_cell_at_300_k_w_per_m_k": {"1": 0.698, "2": 0.699, "3": 0.767, "4": 0.76, "5": 0.77, "6": 0.807}, "thermal_diffusivity_at_300_k_mm2_per_s": 0.331, "by_temperature_w_per_m_k": {"100 K": 0.362, "150 K": 0.506, "200 K": 0.613, "250 K": 0.692, "300 K": 0.75, "400 K": 0.827, "500 K": 0.872, "600 K": 0.899}, "notes_on_the_results": {"cautions": ["In cell 1, some interpolated modes away from Γ are imaginary, and are left out."]}}, "minimum_thermal_conductivity": {"method": "Cahill and Pohl's formula, for comparison, with the speeds of sound from Voigt's averages of VASP's r²SCAN+rVV10 elastic constants. For those a learned potential proposed how the ions follow a strain.", "known_error": "For about 75 oxides and nitrides, the value at 300 K was a median 1.0 times the measured one, and 0.7 to 1.6 for eight in ten. Such cells' Young's moduli average about a fifth under the measured ones, so the speeds are probably a tenth low.", "longitudinal_and_transverse_speeds_km_per_s": [4.73, 2.64], "at_300_k_w_per_m_k": 0.9, "at_high_temperature_w_per_m_k": 1.0}, "thermodynamics": {"method": "Our harmonic sums over the same r²SCAN+rVV10 modes of our DFT code, at constant volume.", "known_error": "They weren't checked against measurements. They leave out anharmonicity, expansion, the glass transition and the configurational entropy.", "heat_capacity_j_per_g_k": {"100 K": 0.164, "150 K": 0.248, "200 K": 0.315, "250 K": 0.367, "300 K": 0.406, "400 K": 0.458, "500 K": 0.489, "600 K": 0.509}, "vibrational_entropy_at_300_k_j_per_k_and_mole_of_atoms": 18.8, "zero_point_energy_mev_per_atom": 75.4}, "vibrations": {"method": "Our sums over the same harmonic r²SCAN+rVV10 modes and Allen–Feldman diffusivities of our DFT code, with the cells pooled. A participation ratio is 1 where all atoms share a mode's energy equally.", "known_error": "They weren't checked against measurements. In four cells of various glasses, VASP's wavenumbers agreed within about 5 cm⁻¹ (root mean square). So small a cell describes the lowest band poorly, and overstates a localised mode's participation ratio.", "columns": ["per cent of the modes", "their mean diffusivity in mm²/s", "per cent of the conductivity at 300 K", "their mean participation ratio at Γ", "per cent of the infrared intensity at Γ, by the Born charges of every cell"], "by_wavenumber_per_cm": {"0 to 100": [9.3, 0.515, 19.9, 0.19, 0.7], "100 to 200": [15.9, 0.361, 23.1, 0.37, 4.2], "200 to 300": [16.2, 0.338, 20.4, 0.42, 11.2], "300 to 400": [14.2, 0.291, 13.9, 0.39, 14.5], "400 to 500": [12.4, 0.256, 9.2, 0.34, 14.2], "500 to 600": [9.3, 0.223, 5.1, 0.27, 16.8], "600 to 700": [8.3, 0.241, 4.0, 0.25, 17.9], "700 to 800": [4.6, 0.301, 2.2, 0.22, 7.0], "800 to 900": [4.4, 0.275, 1.5, 0.18, 6.7], "900 to 1000": [3.6, 0.216, 0.7, 0.12, 4.2], "1000 to 1100": [1.7, 0.128, 0.2, 0.06, 2.3], "1100 to 1200": [0.2, 0.028, 0.0, 0.02, 0.3]}}, "dielectric_response": {"method": "Perturbation theory in r²SCAN+rVV10 by our DFT code, on a shifted 2×2×2 mesh, with the ions' part from the harmonic modes at Γ. One soft mode can dominate that part in a cell, so these are medians over every cell.", "known_error": "These weren't themselves checked against measurements. In 356 oxide cells both constants were a median 2% above those of a method in VASP, whose static constant erred by about 25% against measured oxides. That one was 1.6 to 1.8 times too high for five of nine films with much La or Zr, and only 0.4 to 0.6 of the four highest measured constants, those of Nb₂O₅, SrTa₂O₆, LaLuO₃ and a bismuth borate.", "electronic_dielectric_constant": 4.37, "static_dielectric_constant": 19.2, "mean_born_charges_e": {"Ba": 2.96, "O": -2.42, "Si": 3.93, "Ta": 6.29, "Ti": 4.91}}, "run_times": ["r²SCAN+rVV10 relaxation, perturbation theory with a field and Allen–Feldman sums in our DFT code, 6 runs (97 to 104 atoms): 505 to 713 s each on 16 vCPUs (AMD EPYC)."]}